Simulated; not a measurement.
{"formula": "Y4FeGa6Ge6", "space_group": "Im-3m", "property": "electric field gradients and quadrupole couplings", "method": {"name": "r²SCAN", "program": "dft", "known_error": "In our tests on 74 crystals, none a known magnet or with a U, 83 quadrupole couplings lay typically 10% from the measured ones, but small ones can be far off, and in four salts with nearly degenerate d orbitals Fe's Mössbauer splittings were mostly 1.6 to 3 times too large."}, "notes": ["The gradients are for atoms at rest. Vzz is the tensor's principal value of largest size. A coupling is the size of eQVzz/h, for the isotope's tabulated quadrupole moment Q (Stone, IAEA, INDC(NDS)-0833, 2021).", "The gradients are those of the magnetic state, whose order, uneven filling of the orbitals or slight distortion can give a site a gradient or an asymmetry that the structure's symmetry forbids. Where it makes a site's atoms differ, the largest is given. An NQR line leaves out the hyperfine field of that order, which would split it.", "The remaining notes are on the crystal's structure and ground state.", "r²SCAN puts the magnetic metals Cr, Fe and Co too low in energy beside many of their compounds, so one that has been made can seem unstable, most of all where that element is among its competing phases.", "r²SCAN can give a metal moments that are too large, or that the real one lacks, and can choose the wrong order."], "caution": "Some of these results are doubtful; see the notes after them.", "structure": {"cell": {"a": 8.594}, "sites": [["Y", "8c", 0.25, 0.25, 0.25], ["Fe", "2a", 0, 0, 0], ["Ga", "12d", 0.25, 0, 0.5], ["Ge", "12e", 0.2916, 0, 0]], "relaxed_in": "r²SCAN", "starting_structure": "a calculated one from the Materials Project"}, "values": {"sites": {"Y": {"Vzz_1e21_V_per_m2": 3.19, "asymmetry": 0.0}, "Fe": {"Vzz_1e21_V_per_m2": 0.0}, "Ga": {"Vzz_1e21_V_per_m2": 5.9, "asymmetry": 0.0, "Vzz_axis": "along ⟨100⟩", "isotope": "69Ga", "quadrupole_coupling_size_MHz": 24.4, "highest_NQR_line_MHz": 12.2}, "Ge": {"Vzz_1e21_V_per_m2": 1.05, "asymmetry": 0.0, "isotope": "73Ge", "quadrupole_coupling_size_MHz": 4.98, "highest_NQR_line_MHz": 0.831}}}, "ground_state": {"method": "r²SCAN", "program": "dft", "energy_above_hull_meV_per_atom": 79, "magnetic_order": "antiferromagnetic"}, "notes_on_the_results": {"notes": ["Among the atoms of Ga, Vzz lies along 3 different directions.", "By Löwdin's projections, Ga's p orbital along the axis of Vzz holds 0.57 electrons, and the two across it 0.73 each on average. These counts move charge from anions to cations, so they compare only between sites with like neighbours, and to about 0.03 electron. In our tests an imbalance of under 0.2 electron followed the gradient poorly.", "At Y and Ge, a coarser mesh of k-points may change the gradient by up to a quarter, or by 0.04 × 10²¹ V/m² where it is small."]}, "run_times": {"this_property": ["r²SCAN single point with electric field gradients, 2 runs (34 atoms, spin-polarised): 35 s (5×5×5 k-mesh) and 71 s (256 k-points) on 16 vCPUs (Intel Xeon).", "r²SCAN single point (34 atoms, 128 k-points, spin-polarised): 52 s on 16 vCPUs (Intel Xeon).", "Together these used 42 vCPU-minutes."]}}